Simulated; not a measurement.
{"fragment": "Al(Me-amd)(CH3)2", "formula": "AlC6H15N2", "abbreviations": {"Me-amd": "N,N'-dimethylacetamidinate, C4H9N2"}, "face": "NiAl(100)", "about": "Part of a network of reactions for the thermal atomic layer deposition of NiAl on itself. The slab was cut from the crystal at rev-vdW-DF2's lattice (a = 2.881 Å), and is 8.6 Å thick, with its lowest 57% of atoms held and Al outermost. In rev-vdW-DF2 its surface energy is 26% above that of the lowest face that was tried, (110), at chemical potentials midway between those of the film's equilibria with its two neighbouring solids. In rev-vdW-DF2's tests of this slab with Cl, CO and an adatom, a finer k-mesh than the energies' moved an energy of adsorption by up to 0.02 eV (1.4%), a wider cell (where the site was the same) by 0.007 eV (0.4%), and more held layers by 0.03 eV (1.9%), where the percentages are of those energies' mean size.", "method": "Plane-wave PAW DFT. rev-vdW-DF2 made the structures and vibrations, from starts that learned potentials proposed, and r²SCAN+rVV10, optB88-vdW and RPBE are single points on those structures. optB88-vdW is close kin to rev-vdW-DF2, so their agreement shows little, and RPBE has no dispersion, so it binds large fragments too weakly. A star marks what is adsorbed. Each fragment is alone in its cell on a clean face, where a film that grows is crowded and rough. Energies are electronic, with no zero-point energy unless they say so. The slab is Al48Ni36, with its lowest 48 atoms held, in a cell of 1.00 nm² by 27.5 Å, with a dipole correction. Its k-mesh is 2×2 shifted for structures and 3×3 shifted for energies, which are extrapolated from a Gaussian smearing of 0.2 eV. Each energy had a search for lower electronic states. rev-vdW-DF2's also tested for a magnet, and the other methods have spin only where it found one. Free molecules and solids were relaxed in rev-vdW-DF2 too, in cells and meshes of their own, and each method has one cutoff for them and the slab. Atoms count as bonded within 1.22 times the sum of their covalent radii plus 0.1 Å, and hollows of different stacking aren't told apart. Wavenumbers are with the slab held still, so by the reduced mass the stretch of a bond to one of its atoms is too low, by up to about half where that atom is much the lighter.", "search": "The learned potential PET-MAD relaxed 112 starts, which were made by docking it at random sites. It then tried 96 changes to the lowest. Another learned potential relaxed 144 more starts. DFT relaxed 6 of the proposed structures. Its state came from none of those searches' starts, but from a second search or a saddle's descent.", "known_errors": ["Against 9 binding energies of H, O and small molecules on Ru, Rh and Ir, derived from measurements, the mean absolute error was 0.33 eV (29% of the mean size) in rev-vdW-DF2, 0.49 (43%) in r²SCAN+rVV10, 0.33 (29%) in optB88-vdW and 0.29 (25%) in RPBE. In rev-vdW-DF2, all of them were too strong. RPBE's error is mostly that of NH₃ and two alkanes, which it binds too weakly or not at all. In rev-vdW-DF2, 7 differences between them of over 0.2 eV (0.61 on average) were 25% off, and 100% had the right sign. So rev-vdW-DF2 missed our pass mark (0.2 eV and 25%, with differences under 50% off and 85% right in sign). Trends between faces are barely tested. No measured case had a halogen, a precursor or a large ligand, or was on Mo or a compound.", "In all 26 whole reactions that were checked against tabulated enthalpies (of metal halides, carbonyls and RuO₄), all four methods put the way from the gaseous precursor to the film too far uphill, by a mean 1.6 to 1.9 eV a molecule (47% to 57% of the mean size). Their spread doesn't show this error, and how it's shared among the steps is unknown.", "A random 75 early fragments were searched again, about three times as hard and from another seed. In rev-vdW-DF2 that found a state over 0.1 eV lower (3% of a mean formation energy) in 6 of them, by at most 0.8 eV. The larger ones among them had had about 50 to 65 starts on PET-MAD, where later ones have 112."], "first_starts_that_became_something_else_on_PET-MAD": {"Al(Me-amd)(CH3)* + CH3*": 16, "Al(Me-amd)* + 2 CH3*": 1}, "adsorption_energy_eV": {"reaction": "Al(Me-amd)(CH3)2(g) → Al(Me-amd)(CH3)2*", "rev-vdW-DF2": -3.07, "r²SCAN+rVV10": -3.34, "optB88-vdW": -3.16, "RPBE": -1.04, "range": "2.30 eV, 87% of their mean size (0.27 eV without RPBE)", "signs": "agree"}, "formation_energy_eV": {"reaction": "Al(solid) + 6 CH4(g) + 2 NH3(g) → Al(Me-amd)(CH3)2* + 7.5 H2(g)", "rev-vdW-DF2": 1.52, "r²SCAN+rVV10": 1.92, "optB88-vdW": 1.13, "RPBE": 4.6, "range": "3.47 eV, 151% of their mean size (0.79 eV without RPBE)", "signs": "agree"}, "desorption": {"about": "Whole, by detailed balance with an ideal gas, assuming that every collision sticks with no barrier, on 15 sites a nm². It may react sooner. The adsorbate's atoms vibrate harmonically on a rigid slab, with imaginary modes and those under 50 cm⁻¹ raised to that, which understates the entropy of what is loosely bound.", "°C": [200, 300, 400], "rev-vdW-DF2_zero_point_change_on_adsorbing_eV": 0.02, "free_energy_of_adsorption_at_10_Pa_eV": {"rev-vdW-DF2": [-1.33, -0.96, -0.6], "r²SCAN+rVV10": [-1.6, -1.23, -0.87], "optB88-vdW": [-1.42, -1.06, -0.7]}, "log10_rate_constant_per_s": {"rev-vdW-DF2": [-10.3, -4.7, -0.7], "r²SCAN+rVV10": [-13.2, -7.0, -2.8], "optB88-vdW": [-11.3, -5.5, -1.5], "range": [2.9, 2.3, 2.1]}, "unbound_at_this_structure_or_too_weakly_bound_for_a_rate_in": ["RPBE"]}, "in_rev-vdW-DF2": {"bonded": "Al to 3 Al; C to 1 Al (×2); N to 1 Al; N to 2 Al", "bonds_to_the_slab_Å": {"Al1–Al(s)": [2.54, 3.01, 3.01], "C2–Al(s)": [2.1], "N14–Al(s)": [2.0], "C15–Al(s)": [2.12], "N20–Al(s)": [2.0, 2.08]}, "own_bonds_Å": {"Al1–C2": 2.35, "Al1–C6": 1.98, "Al1–N14": 2.02, "C10–N14": 1.49, "N14–C15": 1.51, "C15–C16": 1.53, "C15–N20": 1.54, "N20–C21": 1.49}, "bader_charge_e": "not given, as its basins were doubtful", "work_function_eV": {"clean": 4.22, "with_it": 3.58}, "largest_move_of_a_slab_atom_Å": 0.24, "wavenumbers_cm-1": "78 85 118 124 138 150 167 172 197 209 220 237 249 255 273 281 292 311 317 349 374 380 429 501 518 560 605 613 645 658 672 716 746 961 975 1032 1042 1058 1098 1100 1123 1152 1179 1195 1349 1373 1385 1388 1393 1400 1407 1421 1425 1429 1443 1445 1457 2873 2908 2910 2914 2916 2918 2968 2970 2975 2985 2988 2990 2995 3000 3024", "poses_and_their_eV_above_it_on_the_structures_mesh": [["Al to 3 Al; C to 1 Al (×2); N to 1 Al; N to 2 Al", 0.0], ["Al to 4 Al; C to 1 Al (×2); N to 2 Al; N to 1 Al", 0.39], ["Al to 4 Al and 1 Ni; C to 1 Al (×2); N to 1 Al; N to 2 Al", 0.41], ["Al to 1 Al; C to 1 Al (×2); N to 1 Al (×2)", 0.47], ["Al to 2 Al; N to 1 Al; C to 1 Al; N to 2 Al", 0.54]], "structure_Å": "Al1 0.00 0.00 2.20; C2 0.42 2.32 2.26; H3 0.94 1.77 3.07; H4 1.05 3.22 2.18; H5 -0.56 2.63 2.66; C6 -0.52 -0.15 4.10; H7 0.32 -0.02 4.80; H8 -1.27 0.62 4.34; H9 -0.99 -1.13 4.31; C10 1.47 -2.33 2.82; H11 0.43 -2.69 2.85; H12 1.76 -2.02 3.83; H13 2.09 -3.19 2.51; N14 1.58 -1.21 1.85; C15 2.96 -0.61 1.72; C16 3.37 0.19 2.96; H17 3.33 -0.39 3.90; H18 2.73 1.07 3.08; H19 4.40 0.57 2.84; N20 4.02 -1.70 1.44; C21 4.74 -2.22 2.63; H22 5.34 -1.44 3.13; H23 5.44 -3.00 2.30; H24 4.06 -2.67 3.37; Al(s) 1.12 -1.66 -0.04; Al(s) 0.34 2.19 0.16; Al(s) -1.32 -0.15 0.03; Al(s) 2.80 0.59 -0.02; Al(s) 5.14 -0.96 -0.05; Al(s) 3.59 -3.15 0.01"}, "doubts": ["Some of these results are doubtful; see the notes after them."], "notes_on_the_results": {"doubts": ["In DFT 1 of its 6 starts didn't stay whole, and the lowest of those became Al(Me-amd)(CH3)* + CH3*, so this minimum may be a high and short-lived one, whose energy is no guide to how strongly the face binds it."]}, "run_times": ["a search for a fragment's poses with the learned potential PET-MAD (108 atoms): 875 s on 16 vCPUs (Intel Xeon).", "relaxations with a learned potential, and not DFT (108 atoms): 42 s on one shared H100.", "rev-vdW-DF2 relaxation of a slab, 7 runs (84 to 108 atoms): 53 to 180 s each on 16 vCPUs (AMD EPYC, Intel Xeon).", "rev-vdW-DF2 single point on a slab, with a search for lower electronic states, 3 runs (84 to 108 atoms): 37 to 985 s each on 16 vCPUs (AMD EPYC, Intel Xeon).", "r²SCAN+rVV10 single point on a slab, with a search for lower electronic states, 2 runs (84 to 108 atoms): 130 to 170 s each on 16 vCPUs (AMD EPYC).", "optB88-vdW single point on a slab, with a search for lower electronic states, 2 runs (84 to 108 atoms): 73 to 102 s each on 16 vCPUs (Intel Xeon).", "RPBE single point on a slab, with a search for lower electronic states, 2 runs (84 to 108 atoms): 44 s each on 16 vCPUs (AMD EPYC, Intel Xeon).", "rev-vdW-DF2 force constants of an adsorbate by finite differences in the DFT code, 4 runs (108 atoms): 468 to 893 s each on 16 vCPUs (AMD EPYC, Intel Xeon)."]}